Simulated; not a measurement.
{"formula": "ZnNiFeF6", "space_group": "P4_2nm", "property": "piezoelectric response", "method": {"name": "r²SCAN+U (U = 2.4 eV on Ni and 2.5 eV on Fe), from the Berry phases and stresses of strained cells, the Born charges and the vibrations at Γ, at 0 K, with those charges from Berry phases, and with the electronic permittivity in HSE06, in its magnetic order", "program": "dft", "known_error": "In our tests of r²SCAN on three crystals like wurtzite, d₃₃ was 2 to 20% from the measured one, and a soft crystal's coefficients, or those whose electrons' and atoms' parts largely cancel, can be much further off; none of those tests was on a magnet."}, "notes": ["Perturbation theory here doesn't take r²SCAN with spin, so the electronic permittivity, on which k² and g rest in part, is HSE06's. In our tests HSE06's electronic permittivity was 5% below the measured one in MnO, and 7 to 25% below PBEsol+U's in four oxides.", "The coefficients are the independent ones of one domain, in Voigt's notation, with x along a and y in the plane of a and b. e is for a held strain, and d for a free crystal. Both change sign in the inverted crystal.", "The remaining notes are on the crystal's structure and ground state.", "In our tests on five chlorides and bromides, the gap in r²SCAN with a U was up to 1.5 eV too narrow. We have tested no fluoride, whose gap may be several eV too narrow.", "r²SCAN+U can choose the wrong magnetic order, or give one to a crystal that really has none."], "caution": "Some of these results are doubtful; see the notes after them.", "structure": {"cell": {"a": 4.691, "c": 9.511}, "sites": [["Zn", "2a", 0, 0, 0], ["Ni", "2a", 0, 0, 0.3345], ["Fe", "2a", 0, 0, 0.6676], ["F", "4c", 0.1947, 0.1947, 0.1688], ["F", "4c", 0.1981, 0.1981, 0.4953], ["F", "4c", 0.2002, 0.2002, 0.8382]], "relaxed_in": "r²SCAN+U (U = 2.4 eV on Ni and 2.5 eV on Fe)", "starting_structure": "a calculated one from the Alexandria database"}, "values": {"largest_longitudinal_e_C_per_m2": 0.0, "largest_longitudinal_d_pC_per_N": 0.0, "largest_shear_d_pC_per_N": 0.1, "size_of_hydrostatic_d_pC_per_N": 0.0, "largest_longitudinal_g_mV_m_per_N": 1.0, "largest_thickness_coupling_k2_percent": 0.0, "largest_shear_thickness_coupling_k2_percent": 0.0, "largest_clamped_film_e31f_C_per_m2": 0.01, "largest_harvesting_figure_GPa": 0.0, "e_C_per_m2": {"e15": 0.0, "e31": -0.01, "e33": 0.0}, "d_pC_per_N": {"d15": 0.0, "d31": 0.0, "d33": 0.0}, "elastic_constants_GPa": {"C11": 138, "C12": 108, "C13": 96.4, "C33": 201, "C44": 37.2, "C66": 89.9}}, "ground_state": {"method": "r²SCAN+U", "program": "dft", "energy_above_hull_meV_per_atom": 4, "magnetic_order": "ferrimagnetic", "kind_of_order_is_decided_in_this_method": false}, "notes_on_the_results": {"notes": ["The longitudinal e is largest in size along any direction 58° from c, at 0.00 C/m². Of that, 0.00 comes from the electrons with the atoms held, and 0.00 from the atoms' shifts.", "A plate's most nearly longitudinal thickness vibration has a coupling k² of under 0.1%, however the plate is cut. A shear thickness vibration's k² is under 0.1% in any cut.", "In a film that its substrate holds in the plane, the transverse coefficient e₃₁,f, which is the charge on its faces for a stretch in the plane, is up to 0.01 C/m² in size, with the film's normal along (x, y, z) = (0.19, 0.19, 0.96). The harvesting figure e₃₁,f²/ε is under 0.1 GPa.", "In size, the largest longitudinal d is 0.0 pC/N, along c. The largest voltage coefficient g of a plate with electrodes on its faces, which is d over the free crystal's permittivity, both along its normal, is 1.0 mV m/N, along c. The largest shear coefficient of any cut is 0.1 pC/N in size, with the field along any direction 33° from c, and the shear in a plane that contains the field. The hydrostatic coefficient, which is the polarisation that an equal pressure on all sides gives, is 0.0 pC/N in size. For a field along the polar axis, in whichever sense gives the larger result, the least of the three principal strain coefficients is 0.0 pC/N. That is no further from zero than its error of 0.8 pC/N, so its sign isn't settled.", "No total e here reaches 0.1 C/m², and two programs' values can differ by 0.02 C/m², so e and the figures that follow from it are rough.", "For comparison, the crystal was relaxed again and calculated wholly in PBEsol, with a U of 3.5 eV on Fe and 6.2 eV on Ni. Its volume there is 0.3% larger. Its gap on the k-mesh is then 2.17 eV. That gives a largest longitudinal e of 0.01 C/m² and d of 0.1 pC/N. That relaxation, and any run in PBEsol with phonons or Berry phases, count in this record's times, but not in its values.", "The remaining notes are on the crystal's structure and ground state.", "The magnetic order is undecided, since the lowest states are too close to rank with confidence.", "The gap depends on the order: in r²SCAN+U and on the same k-points, another state, with opposed spins and no net moment, has a gap that is 0.14 eV wider."]}, "run_times": {"this_property": ["r²SCAN+U finite-difference Γ-point phonons with their ground state (18 atoms, 64 k-points, spin-polarised): 7.0 min on 16 vCPUs (Intel Xeon).", "r²SCAN+U single point with Berry-phase polarisation, 10 runs (18 atoms, 108 k-points, spin-polarised): 37 to 70 s each on 4 vCPUs (Intel Xeon), summing to 10 min.", "r²SCAN+U single point with Berry-phase polarisation, 17 runs (18 atoms, 108 k-points, spin-polarised): 20 to 67 s each on 16 vCPUs (Intel Xeon), summing to 11 min.", "HSE06 single point (18 atoms, 32 k-points, spin-polarised): 94 s on 16 vCPUs (Intel Xeon).", "HSE06 DFPT permittivity and Born charges with their ground state (18 atoms, 32 k-points, further k-points of its own for the field's response, spin-polarised): 6.9 min on 32 vCPUs (Intel Xeon).", "PBEsol+U single point, 5 runs (18 atoms, spin-polarised): from 7 s (32 k-points, light settings) to 19 s (75 k-points) on 4 vCPUs (AMD EPYC), summing to 60 s.", "PBEsol+U search for the lowest filling of the orbitals, 2 runs (18 atoms, 18 k-points, spin-polarised, light settings): 6 to 21 s each on 4 vCPUs (AMD EPYC).", "PBEsol+U relaxation (18 atoms, 75 k-points, spin-polarised, 5 steps): 12 s on 16 vCPUs (AMD EPYC).", "PBEsol+U single point with band energies (18 atoms, 192 k-points, bands at 59 k-points, spin-polarised): 33 s on 16 vCPUs (AMD EPYC).", "PBEsol+U single point with band energies (18 atoms, 192 k-points, bands at 3 k-points, spin-polarised): 17 s on 4 vCPUs (AMD EPYC).", "PBEsol+U DFPT Γ-point phonons, permittivity and Born charges with their ground state (18 atoms, 64 k-points, spin-polarised): 18 min on 16 vCPUs (Intel Xeon).", "PBEsol+U single point with Berry-phase polarisation, 5 runs (18 atoms, 108 k-points, spin-polarised): 20 to 62 s each on 4 vCPUs (Intel Xeon), summing to 3.4 min.", "Together these used 15 vCPU-hours."]}}